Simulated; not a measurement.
{"formula": "Sr2TbAlSe5", "space_group": "Cmc2_1", "property": "point defect", "of": {"defect": "Sr vacancy", "site": ["Sr", "4a", 0, 0.1168, 0]}, "method": {"name": "DD-RSH-CAM supercell at one k-point, with the atoms held where r²SCAN+rVV10 left them after a search in PBEsol, and corrected for its size", "program": "VASP 6.6.1, with our DFT code for the band gap and the permittivities, and pydefect 0.10.1 for the correction"}, "notes": ["Charges from +4 to −2 were calculated, in a supercell of 54 atoms whose images lie 11.0 Å apart. There, at one mean-value k-point, away from Γ, VASP relaxed 60 defect structures with PBEsol, and then, with r²SCAN+rVV10, the best at each charge that the defect held. A relaxation stops, often at its first step in the second functional, once it is predicted to gain under 4 meV more in the first or 8 meV in the second, and that gain is counted. One that runs out of steps may have up to 50 meV left. The size correction (after Kumagai and Oba) uses a static permittivity of 12.5 to 13.1 by axis. Of two sites it is on the one that is lowest at a charge of −2, by 0.08 eV in PBEsol. Its other charges were started only there, and on another site its levels may differ.", "VASP then ran DD-RSH-CAM on five of the defect's structures and on the perfect cell, with the atoms held. Those are the states that were stable in r²SCAN or might become so, and the hybrid hasn't tested any other charge. The valence-band top is the perfect cell's highest level, moved by r²SCAN's step from its k-point to the true top, and the gap of 2.9 eV is DD-RSH-CAM's by our DFT code. The 4f electrons of Tb are held in the core, so any band edge, level or trapping that they would bring is left out. DD-RSH-CAM's share of exact exchange falls from 100% at short range to 18% at long range, which is the inverse of the crystal's electronic permittivity, and is half way between at 0.4 Å.", "At a charge of 0 or above, the vacancy's holes can bond the anions around it in many ways. So further starting structures brought those anions together, or moved one towards the empty site. The most promising new structures, if any, were also relaxed in r²SCAN+rVV10, and count where it finds them clearly lower. A still lower one isn't ruled out.", "Only the nearest neighbours are listed, so longer bonds may be left out.", "The remaining notes are on the crystal's structure and ground state.", "Tb is calculated as trivalent, with its 4f electrons held in the core, so their moment and levels are left out. Its PAW file is pslibrary's, regenerated with an added f projector that was set by agreement with VASP.", "The gap in r²SCAN+rVV10 is usually too narrow, but the 4f levels that are left out, above all Pr's and Tb's, can really lie inside a wide gap, and make the real one narrower still."], "caution": "Some of these results are doubtful; see the notes after them.", "structure": {"cell": {"a": 4.088, "b": 18.367, "c": 12.823}, "sites": [["Sr", "4a", 0, 0.1168, 0], ["Sr", "4a", 0, 0.1248, 0.3561], ["Tb", "4a", 0, 0.2064, 0.655], ["Al", "4a", 0, 0.4425, 0.2549], ["Se", "4a", 0, 0.0423, 0.6505], ["Se", "4a", 0, 0.2941, 0.0053], ["Se", "4a", 0, 0.3166, 0.3137], ["Se", "4a", 0, 0.356, 0.6761], ["Se", "4a", 0, 0.4975, 0.9148]], "relaxed_in": "r²SCAN+rVV10", "starting_structure": "a calculated one from the Alexandria database"}, "values": {"host_band_gap_eV": 2.89, "stable_charges": [2, 0, -2], "further_charges_may_be_stable": true, "transition_levels": [{"charges": "+2/0", "above_valence_band_eV": 0.79, "below_conduction_band_eV": 2.1}, {"charges": "0/-2", "above_valence_band_eV": 0.86, "below_conduction_band_eV": 2.03}]}, "ground_state": {"method": "r²SCAN+rVV10", "program": "our DFT code", "energy_above_hull_meV_per_atom": 8, "magnetic_order_without_4f_moments": "none"}, "notes_on_the_results": {"notes": ["As the Fermi level rises through the gap, the defect's charge goes from +2 to 0, then −2. (+2/0) lies 0.79 eV above the valence-band top and 2.10 eV below the conduction-band bottom. It takes more than one electron at once, and there the charge +1 lies at most 0.79 eV higher (which is what a free hole adds to the charge of 0), so the size of any negative U isn't known. (0/−2) lies 0.86 eV above the valence-band top and 2.03 eV below the conduction-band bottom. It takes more than one electron at once (negative U), and there the charge −1 lies 0.13 eV higher.", "Counting from the valence-band top, the study from r²SCAN+rVV10's energies, in HSE06's gap of 2.5 eV, has (+2/−1) unsettled at 0.36 eV; (−1/−2) at 0.81 eV. That puts (−1/−2) 1.65 eV below HSE06's conduction-band bottom. That study's energy at a charge of −1 isn't plain r²SCAN's, whose self-interaction tends to spread a carrier. The trapped hole's energy is taken from its orbital, as calculated in the same structure without that carrier.", "At a charge of −2, its 8 nearest Se (at first 3.09 to 3.50 Å away) move about 0.05 Å outwards. At a charge of 0, one Se atom nearby moves 2.5 Å, and then has 1 Se at 2.40 Å and 1 Tb at 2.87 Å. At a charge of +2, one Se atom nearby moves 2.5 Å towards the site, and then has 2 Se at 2.43 Å.", "With self-interaction taken out, the study in r²SCAN traps a hole 0.81 eV from the valence-band top, at a charge of −1. Methods can differ by half an eV or more on such a carrier, even on one structure.", "The study in r²SCAN has these doubts, which the hybrid hasn't tested. With the Fermi level at the valence-band top, Tb on Sr's site and a distant vacancy of Tb together cost 1.4 eV less, so there this vacancy may turn into such a pair."], "on_the_method": {"known_error": "This sort of defect wasn't checked systematically, but donors' levels deeper than 0.1 eV were 0.4 eV from measured ones on average, and anion vacancies' 0.2 eV."}}, "run_times": {"this_property": ["Our DFT code, r²SCAN DFPT permittivity and Born charges with their ground state (18 atoms, 40 k-points, 384-point k-mesh for the field's response in a reduced basis): 11 min on 16 vCPUs (Intel Xeon).", "Our DFT code, RPA@r²SCAN dielectric matrix at one q-point with its ground state (18 atoms, 3 k-points, 2,008 empty bands, 150 eV screening cutoff): 4.6 min on 16 vCPUs (Intel Xeon).", "Our DFT code, DD-RSH-CAM single point (18 atoms, 20 k-points): 3.7 min on 16 vCPUs (Intel Xeon).", "Our DFT code, r²SCAN single point, 2 runs (18 atoms): 32 s (20 k-points) and 84 s (80 k-points) on 4 vCPUs (Intel Xeon).", "Our DFT code, r²SCAN single point with band energies (18 atoms, 20 k-points, bands at 48 k-points): 29 s on 16 vCPUs (Intel Xeon).", "Our DFT code, r²SCAN single point with band energies, 2 runs (18 atoms): 26 s (20 k-points, bands at 9 k-points) and 61 s (81 k-points, bands at 4 k-points) on 4 vCPUs (Intel Xeon).", "Our DFT code, HSE06 single point (18 atoms, 20 k-points): 3.3 min on 16 vCPUs (Intel Xeon).", "Our DFT code, r²SCAN DFPT Γ-point phonons, permittivity and Born charges with their ground state (18 atoms, 40 k-points, 384-point k-mesh for the field's response in a reduced basis): 40 min on 16 vCPUs (Intel Xeon).", "pydefect, finite-size charge corrections, 60 runs: 2 to 5 s each on 4 vCPUs (AMD EPYC), summing to 2.7 min.", "Its runs, timed or not, include those on the perfect crystal, and the semilocal search for the defect's structures."]}}